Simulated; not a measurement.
{"formula": "Y3Ir2PdIn2Sn", "space_group": "Amm2", "property": "surface energy and work function", "of": {"face": "(0 1 1)", "terminations": ["Sn, with Ir at 0.48 Å beneath it as cut", "YPdIn, with In at 1.71 Å beneath it as cut"]}, "method": {"name": "r²SCAN on a slab", "program": "dft", "known_error": "In our r²SCAN tests, work functions were 0.2 eV too low on average and up to 0.7 (37 faces of 16 crystals), and five elements' mean surface energies within 21% of measurement; compounds' are untested."}, "notes": ["The surface stress is rough: in our test on one face of a metal, it went from 0.8 to 1.9 N/m with the mesh and the thickness.", "The cut breaks 6.8 In–Sn (3.40 Å), 6.8 Pd–Sn (2.73 Å), 6.8 Y–In (3.34 Å), 6.8 Y–Ir (2.98 Å), 6.8 Y–Sn (3.34 Å), 3.4 Ir–In (2.85 Å) and 3.4 Y–Pd (3.10 Å) bonds per nm², for the two new faces together.", "The slab's two sides differ, so its energy and stress are their means, and any pair of numbers is in the order of the terminations.", "The slab is bare and stoichiometric. A learned potential (PET-OMat) chose its cut and starting positions, from which r²SCAN relaxed it, with its middle held. A reconstruction may have been missed, and no other thickness was tried.", "The values leave out spin–orbit coupling."], "values": {"mean_surface_energy_J_per_m2": 1.31, "work_function_eV": [4.35, 3.66], "mean_tensile_surface_stress_averaged_over_directions_N_per_m": 1.1, "outer_atoms_move_out_from_slab_middle_A": [{"Sn": 0.12}, {"In": 0.1, "Y": -0.26, "Pd": -0.12}]}, "structure": {"cell": {"a": 3.872, "b": 13.085, "c": 7.558}, "sites": [["Y", "2a", 0, 0, 0], ["Y", "4d", 0, 0.206, 0.3831], ["Ir", "4e", 0.5, 0.1646, 0.0916], ["Pd", "2a", 0, 0, 0.585], ["In", "4e", 0.5, 0.1303, 0.719], ["Sn", "2b", 0.5, 0, 0.3298]], "relaxed_in": "r²SCAN", "starting_structure": "a calculated one from the Open Quantum Materials Database", "slab": {"atoms": 18, "thickness_A": 13.1, "surface_cell": {"a": 3.87, "b": 7.56, "gamma": 90.0}}}, "ground_state": {"method": "r²SCAN", "program": "dft", "energy_above_hull_meV_per_atom": 8, "magnetic_order": "none"}, "notes_on_the_results": {"notes": ["Another cut of this face gives 1.28 J/m², as the mean of its two sides."]}, "run_times": {"this_property": ["The learned potential PET-OMat, first guess at the structure, which DFT may not use (9 atoms): 10 s on 4 vCPUs (AMD EPYC).", "The learned potential PET-OMat, screening and relaxations of candidate slabs, 3 runs (at most 112 atoms): from 52 s (1 face) to 2.6 min (12 faces) on 16 vCPUs, summing to 4.5 min.", "r²SCAN relaxation in a fixed cell, 7 runs (cell with vacuum, 5 steps): from 20 s (18 atoms, 50 k-points) to 4.7 min (72 atoms, 15 k-points) on 16 vCPUs, summing to 11 min.", "r²SCAN single point, 12 runs: from 21 s (9 atoms, 1,120 k-points) to 5.5 min (72 atoms, 28 k-points, cell with vacuum) on 16 vCPUs, summing to 16 min.", "Together these used 8.3 vCPU-hours.", "These runs were for 7 cuts of its faces together."]}}